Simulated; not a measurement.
{"formula": "CaCuGe", "space_group": "P6_3/mmc", "property": "optical response and colour of a metal", "method": {"name": "r²SCAN", "program": "dft", "known_error": "In our tests on 21 metals, its reflectance near 633 nm missed the measured one by 4 percentage points in the median, but by 19 to 28 in copper, TiN and AuAl₂, and in an earlier test by 38 in VN."}, "notes": ["The spectrum is that of independent particles, without local fields or spin–orbit coupling. The free electrons' damping isn't calculated, but taken as 0.1 eV. The transitions between bands are smeared by 0.1 eV, and their lifetimes, which would smooth peaks and dips, are left out.", "A reflectance is a flat surface's at normal incidence, and the colour is that of its mirror reflection in daylight. They and ε are means over polarisations. The film is free-standing and has that mean ε, and the sunlight is AM1.5G. The sphere is far smaller than the wavelength, and a value for a range is a mean over photon energy. The dip is the lowest clear local minimum from 390 to 750 nm, and its place is only rough.", "r²SCAN puts the filled d bands of Cu too high, so any transitions from them begin too low, in a true metal by some tenths of an eV. These are the figures of the magnetic order that is given, and can change much with that order. The plasma energy and colour can be far off if the moments are false.", "The lowest plasmon is taken as the first energy at which ε₁ rises through zero with an ε₂ under 2, or under 5 if that zero is sharp. The strongest peak of energy loss can lie far higher."], "caution": "The crystal's structure or ground state is in some doubt; see the notes after the results.", "structure": {"cell": {"a": 4.14, "c": 8.307}, "sites": [["Ca", "2a", 0, 0, 0], ["Cu", "2c", "1/3", "2/3", 0.25], ["Ge", "2d", "1/3", "2/3", 0.75]], "relaxed_in": "r²SCAN", "starting_structure": "a calculated one from the Alexandria database"}, "values": {"unscreened_plasma_energy_of_free_electrons_eV": 4.93, "least_unscreened_plasma_energy_over_polarisations_eV": 3.44, "polarisation_of_plasmon_and_onset": "across c", "lowest_plasmon_eV": 3.35, "interband_onset_eV": null, "width_of_clear_window_above_plasmon_eV": 0.0, "reflectance_percent": {"450 nm": 56, "550 nm": 60, "633 nm": 48, "650 nm": 48}, "permittivity_at_633_nm": {"ε1": 0.53, "ε2": 15}, "dip_in_reflectance": {"wavelength_nm": 630, "reflectance_percent": 48}, "interband_ε2": {"0.5 eV": 14, "0.75 eV": 8.9, "1 eV": 18, "1.25 eV": 14, "1.5 eV": 14, "2 eV": 16, "3 eV": 4.5, "5 eV": 5.9}, "colour_CIELAB": {"L*": 81, "a*": -9, "b*": 2, "C*": 10}, "sunlight_absorbed_by_an_opaque_piece_percent": 43, "daylight_through_a_10_nm_film_percent": 31, "width_of_hyperbolic_range_eV": 0.0, "absorption_of_a_small_sphere_in_water_um2_per_um3": {"400 to 700 nm": 31, "700 to 1350 nm": 6.6}, "mean_interband_ε2_from_800_to_2500_nm": 13}, "ground_state": {"method": "r²SCAN", "program": "dft", "energy_above_hull_meV_per_atom": 28, "magnetic_order": "ferromagnetic"}, "notes_on_the_results": {"notes": ["The free electrons' plasma energy is 4.93 eV (5.5 across c and 3.4 along c). The plasmon is given for light polarised across c, where the crystal conducts best. That polarisation's ε₁ first rises through zero at 1.94 eV, but with an ε₂ of 16 that is too damped to count as a plasmon. The lowest zero that is sharp, or has little loss, is the plasmon at 3.35 eV. By axis, the lowest plasmons are: 3.35 eV (a zero at 1.94 eV is too damped) across c and 0.95 eV along c.", "Up to 8 eV, the mean ε₂ of the transitions between bands has local peaks of 18 at 1.0 eV, 19 at 2.1 eV and 9.4 at 4.1 eV. For light polarised across c, the ε₂ of the transitions between bands is already over 1 at 0.3 eV, the lowest energy that is looked at, so no onset is given. It is over 1 at the plasmon, so no clear window, in which it would stay under 1, opens there.", "At 633 nm, depending on the polarisation, it reflects 50% across c and 43% along c, a contrast of 7 points.", "Between 0.5 and 5 eV, a small sphere of it in water absorbs with its most prominent peak at 3.20 eV, where its cross-section for each volume is 78 μm² per μm³ and ε is −2.1 + 2.7i for the polarisation that absorbs most. The sphere's plasmon needs ε₁ near −3.5 and a small ε₂.", "From 4.30 eV to 5.76 eV, ε₁ is negative for one polarisation and positive for another, and that is the widest of several such stretches. But to count as hyperbolic it has to be larger in size than ε₂ in both, and no such range is 0.05 eV wide. Within that stretch it comes nearest at 5.40 eV, where ε is −1.7 + 5.6i across c and 2.6 + 6.0i along c.", "The remaining notes are on the crystal's structure and ground state.", "The crystal lies 28 meV per atom above another structure of this formula, one from the Materials Project in space group Pnma.", "DFT often gives a metal weak moments that the real one lacks, so this one's may not be real."]}, "run_times": {"this_property": ["r²SCAN single point with independent-particle optics (6 atoms, 864 k-points, 90 bands, k·p interpolation between the k-points, spin-polarised): 2.4 min on 4 vCPUs (Intel Xeon)."]}}